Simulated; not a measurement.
{"formula": "BaMnSi", "space_group": "P4/nmm", "property": "altermagnetism and spin splitting", "method": {"name": "r²SCAN+rVV10", "program": "dft", "known_error": "Its classing of a given order agreed with a second analysis for all 137 antiferromagnets in our tests, so it is as sure as the calculated order and structure."}, "notes": ["These values belong to the calculated collinear order, which may well not be the real one, and another order would have others.", "In the calculated order, spins are opposed in all of the Mn–Mn pairs at 3.12 Å and in none at 4.41 Å. The real crystal's pattern can be another.", "The remaining notes are on the crystal's structure and ground state.", "r²SCAN+rVV10 can give a metal moments that are too large, or that the real one lacks, and can choose the wrong order.", "r²SCAN's large moments on Mn made several metals' volumes over 5% too large in our tests."], "caution": "The crystal's structure or ground state is in some doubt; see the notes after the results.", "structure": {"origin_choice": 2, "cell": {"a": 4.41, "c": 7.863}, "sites": [["Ba", "2c", 0.25, 0.25, 0.3307], ["Mn", "2a", 0.75, 0.25, 0], ["Si", "2c", 0.25, 0.25, 0.8229]], "relaxed_in": "r²SCAN+rVV10", "starting_structure": "a calculated one from the Alexandria database"}, "values": {"is_altermagnet": false, "largest_spin_moment_within_a_sphere_μB": 3.91}, "ground_state": {"method": "r²SCAN+rVV10", "program": "dft", "energy_above_hull_meV_per_atom": 0, "magnetic_order": "antiferromagnetic"}, "notes_on_the_results": {"notes": ["It isn't an altermagnet, since a translation takes one spin's atoms to the other's, which makes the two spins' bands the same at every k-point. None of the orders that were searched is one.", "The remaining notes are on the crystal's structure and ground state.", "The crystal's relaxation moved far from the starting structure.", "The crystal's strongest bonds, judged by their lengths, formed layers before its relaxation, and now form a three-dimensional network."]}}